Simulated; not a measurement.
{"formula": "Hf3ZrO8", "space_group": "P-1", "property": "Raman spectrum", "method": {"name": "harmonic modes at Γ, from force constants, Born charges and Raman tensors by perturbation theory in r²SCAN, with Placzek's formula for a powder's areas at 532 nm and 300 K, off resonance", "program": "The DFT code, with our own scripts for the modes, their symmetries and their areas", "known_error": "In our tests on 40 insulators, half of 110 measured Raman lines were met within 1.4%, and nine in ten within 7%; the line of largest area was the one that is measured strongest in 8 of 10 crystals (whose spectra we took from memory), and no efficiency was set against a measured one."}, "notes": ["Strongest means of largest area. Widths aren't calculated, and a narrow line may stand taller.", "Only a few kinds of bond are examined in naming a mode's motion, so it may also stretch others.", "The values leave out spin–orbit coupling.", "The remaining notes are on the crystal's structure and ground state.", "The gap in r²SCAN is typically 20 to 30% too narrow, by our tests."], "caution": "Some of these results are doubtful; see the notes after them.", "values": {"lines_allowed_by_symmetry": 36, "strongest_line_cm-1": 654, "strongest_line_percent_of_area": 10, "strongest_line_efficiency_1e-9_per_cm_per_sr": 59, "total_efficiency_1e-9_per_cm_per_sr": 570, "lines": [{"frequency_cm-1": 97, "symmetry": "Ag", "area_percent_of_strongest": 3, "kinetic_energy_and_motion": "Hf 69%, Zr 18%"}, {"frequency_cm-1": 110, "symmetry": "Ag", "area_percent_of_strongest": 52, "kinetic_energy_and_motion": "O 63%, Hf 32%"}, {"frequency_cm-1": 115, "symmetry": "Ag", "area_percent_of_strongest": 26, "kinetic_energy_and_motion": "Hf 57%, O 33%"}, {"frequency_cm-1": 135, "symmetry": "Ag", "area_percent_of_strongest": 45, "kinetic_energy_and_motion": "Hf 91%"}, {"frequency_cm-1": 140, "symmetry": "Ag", "area_percent_of_strongest": 20, "kinetic_energy_and_motion": "Hf 75%, Zr 22%"}, {"frequency_cm-1": 147, "symmetry": "Ag", "area_percent_of_strongest": 13, "kinetic_energy_and_motion": "Hf 87%"}, {"frequency_cm-1": 154, "symmetry": "Ag", "area_percent_of_strongest": 58, "kinetic_energy_and_motion": "Hf 69%, Zr 16%"}, {"frequency_cm-1": 171, "symmetry": "Ag", "area_percent_of_strongest": 17, "kinetic_energy_and_motion": "Hf 86%"}, {"frequency_cm-1": 188, "symmetry": "Ag", "area_percent_of_strongest": 1, "kinetic_energy_and_motion": "Hf 89%"}, {"frequency_cm-1": 203, "symmetry": "Ag", "area_percent_of_strongest": "<1", "kinetic_energy_and_motion": "Hf 68%, O 32%"}, {"frequency_cm-1": 231, "symmetry": "Ag", "area_percent_of_strongest": 6, "kinetic_energy_and_motion": "O 44%, Hf 28%, Zr 28%"}, {"frequency_cm-1": 236, "symmetry": "Ag", "area_percent_of_strongest": 3, "kinetic_energy_and_motion": "Zr 43%, Hf 30%, O 27%"}, {"frequency_cm-1": 267, "symmetry": "Ag", "area_percent_of_strongest": 39, "kinetic_energy_and_motion": "Hf 46%, Zr 38%, O 16%"}, {"frequency_cm-1": 283, "symmetry": "Ag", "area_percent_of_strongest": 35, "kinetic_energy_and_motion": "Hf 40%, Zr 34%, O 26%"}, {"frequency_cm-1": 293, "symmetry": "Ag", "area_percent_of_strongest": 6, "kinetic_energy_and_motion": "O 86%"}, {"frequency_cm-1": 320, "symmetry": "Ag", "area_percent_of_strongest": 16, "kinetic_energy_and_motion": "O 84%; stretches Hf–O"}, {"frequency_cm-1": 332, "symmetry": "Ag", "area_percent_of_strongest": 4, "kinetic_energy_and_motion": "O 91%"}, {"frequency_cm-1": 334, "symmetry": "Ag", "area_percent_of_strongest": 13, "kinetic_energy_and_motion": "O 94%"}, {"frequency_cm-1": 347, "symmetry": "Ag", "area_percent_of_strongest": 5, "kinetic_energy_and_motion": "O 83%; stretches Hf–O and Zr–O"}, {"frequency_cm-1": 374, "symmetry": "Ag", "area_percent_of_strongest": 56, "kinetic_energy_and_motion": "O 96%"}, {"frequency_cm-1": 387, "symmetry": "Ag", "area_percent_of_strongest": 3, "kinetic_energy_and_motion": "O 97%; stretches Hf–O"}, {"frequency_cm-1": 391, "symmetry": "Ag", "area_percent_of_strongest": 70, "kinetic_energy_and_motion": "O 100%"}, {"frequency_cm-1": 478, "symmetry": "Ag", "area_percent_of_strongest": 17, "kinetic_energy_and_motion": "O 98%"}, {"frequency_cm-1": 486, "symmetry": "Ag", "area_percent_of_strongest": 88, "kinetic_energy_and_motion": "O 99%; stretches Hf–O"}, {"frequency_cm-1": 489, "symmetry": "Ag", "area_percent_of_strongest": 71, "kinetic_energy_and_motion": "O 99%; stretches Hf–O"}, {"frequency_cm-1": 508, "symmetry": "Ag", "area_percent_of_strongest": 17, "kinetic_energy_and_motion": "O 100%; stretches Hf–O"}, {"frequency_cm-1": 514, "symmetry": "Ag", "area_percent_of_strongest": 2, "kinetic_energy_and_motion": "O 99%; stretches Hf–O"}, {"frequency_cm-1": 545, "symmetry": "Ag", "area_percent_of_strongest": 29, "kinetic_energy_and_motion": "O 99%; stretches Hf–O"}, {"frequency_cm-1": 552, "symmetry": "Ag", "area_percent_of_strongest": 2, "kinetic_energy_and_motion": "O 99%; stretches Hf–O"}, {"frequency_cm-1": 564, "symmetry": "Ag", "area_percent_of_strongest": 46, "kinetic_energy_and_motion": "O 100%; stretches Hf–O"}, {"frequency_cm-1": 592, "symmetry": "Ag", "area_percent_of_strongest": 1, "kinetic_energy_and_motion": "O 99%; stretches Hf–O"}, {"frequency_cm-1": 623, "symmetry": "Ag", "area_percent_of_strongest": 79, "kinetic_energy_and_motion": "O 100%; stretches Hf–O"}, {"frequency_cm-1": 654, "symmetry": "Ag", "area_percent_of_strongest": 100, "kinetic_energy_and_motion": "O 99%; stretches Hf–O"}, {"frequency_cm-1": 723, "symmetry": "Ag", "area_percent_of_strongest": 6, "kinetic_energy_and_motion": "O 99%; stretches Hf–O"}, {"frequency_cm-1": 758, "symmetry": "Ag", "area_percent_of_strongest": "<1", "kinetic_energy_and_motion": "O 93%; stretches Hf–O"}, {"frequency_cm-1": 765, "symmetry": "Ag", "area_percent_of_strongest": 12, "kinetic_energy_and_motion": "O 99%; stretches Hf–O"}], "optical_modes_by_where_symmetry_allows_them": {"Raman": "36Ag", "infrared": "33Au"}, "mean_electronic_permittivity": 4.62}, "structure": {"cell": {"a": 5.124, "b": 5.304, "c": 10.385, "alpha": 89.94, "beta": 89.92, "gamma": 80.54}, "sites": [["Hf", "2i", 0.2232, 0.2082, 0.4791], ["Hf", "2i", 0.2236, 0.2084, 0.9794], ["Hf", "2i", 0.2244, 0.7089, 0.7712], ["Zr", "2i", 0.224, 0.7088, 0.2711], ["O", "2i", 0.0497, 0.9791, 0.1281], ["O", "2i", 0.0504, 0.4769, 0.1206], ["O", "2i", 0.0526, 0.9777, 0.6284], ["O", "2i", 0.0536, 0.4797, 0.6207], ["O", "2i", 0.4289, 0.3458, 0.8335], ["O", "2i", 0.4303, 0.342, 0.3333], ["O", "2i", 0.4306, 0.844, 0.4175], ["O", "2i", 0.4314, 0.8451, 0.9164]], "relaxed_in": "r²SCAN", "starting_structure": "an ordered model of a disordered alloy, made by putting other elements into a structure from the Materials Project or the Crystallography Open Database and relaxing it with the learned potential PET-OMat"}, "ground_state": {"method": "r²SCAN", "program": "dft", "energy_above_hull_meV_per_atom": 0, "magnetic_order": "none"}, "notes_on_the_results": {"notes": ["The line at 486 cm⁻¹ is 88% as strong as the strongest, so a small error could make them change places.", "In the vibration at 654 cm⁻¹, with the largest move of an atom taken as 0.1 Å, the first-order changes of length include −0.10 to +0.10 Å for Hf–O (2.04 to 2.25 Å long, and changing most at 2.04) and −0.09 to +0.10 Å for Zr–O (2.05 to 2.26 Å long, and changing most at 2.05).", "A separate calculation of its harmonic spectrum, by frozen waves, found no imaginary mode at its own wavevectors."]}, "run_times": {"this_property": ["r²SCAN DFPT Γ-point phonons, permittivity and Born charges with their ground state (24 atoms, 40 k-points, further k-points of its own for the field's response): 94 s on 16 vCPUs (AMD EPYC).", "r²SCAN DFPT Raman tensors and χ⁽²⁾ with their ground state (24 atoms, 18 k-points, 32-point k-mesh for the density and further k-points of its own for the field's response): 2.6 min on 16 vCPUs (AMD EPYC).", "Together these used 67 vCPU-minutes."]}}